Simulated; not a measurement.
{"formula": "CaRh3GaGe", "space_group": "P-6m2", "property": "relaxed structure and formation energy", "method": {"name": "r²SCAN", "program": "dft", "known_error": "On alloys and other crystals with few anions or none in our tests, it missed measured formation enthalpies by 0.05 eV per atom and volumes by 1.5% on average. Its competing phases and elements may have used one too. Put on one zero, their energies agreed within 0.13 meV per atom in nine of ten, but about one magnetic run in fifty ended in another state."}, "notes": ["A learned potential took the relaxation's first steps, and DFT finished it. No distortion of lower symmetry was looked for, except any that an order of spins or orbitals brings, so the crystal may be unstable against one.", "The hull is built from a list of measured and predicted phases of these elements, in the same method. Most of those were relaxed by a learned potential and then loosely by DFT, which in a few left the potential's cell as it was.", "In our tests the cohesive energies of 22 transition metals missed by 0.4 eV per atom on average, and a compound carries its elements' errors in proportion.", "The states at the Fermi level are averaged over about 0.1 eV.", "The formation energy is relative to fcc Ca, fcc Rh, α-Ga and diamond Ge.", "Our list of phases has no other structure of this formula, so none was compared."], "values": {"formation_energy_eV_per_atom": -0.732, "energy_above_hull_meV_per_atom": 4, "cohesive_energy_eV_per_atom": 4.92, "band_gap_eV": 0.0, "states_at_fermi_level_per_eV_per_atom": 0.46, "unenhanced_sommerfeld_coefficient_mJ_per_K2_per_mol_of_atoms": 1.08, "density_g_per_cm3": 7.95, "volume_Å3_per_atom": 17.09, "magnetic_order": "none", "dimensions_of_bonding": 3, "is_polar": false, "nearest_neighbours_Å": {"Rh–Ge": 2.46, "Rh–Ga": 2.47, "Ca–Ge": 3.26}, "neighbours": {"Ca": "3 Ge at 3.26 Å, 3 Ga at 3.26 Å, 12 Rh at 3.38 Å and 2 Ca at 3.71 Å", "Rh": "2 Ge at 2.46 Å, 2 Ga at 2.47 Å, 4 Rh (2 at 2.81 and 2 at 2.84 Å) and 4 Ca at 3.38 Å", "Ga": "6 Rh at 2.47 Å, 3 Ca at 3.26 Å and 3 Ge at 3.26 Å", "Ge": "6 Rh at 2.46 Å, 3 Ca at 3.26 Å and 3 Ga at 3.26 Å"}, "shortest_distances_of_other_pairs_Å": {"Ga–Ga": 3.71, "Ge–Ge": 3.71}, "lowest_mixture_of_other_formulas": [{"formula": "Ca5Rh19Ge12", "space_group": "P-62m", "share_of_atoms": 0.429, "formation_energy_eV_per_atom": -0.751, "structure_is_by_analogy": true}, {"formula": "Ca2Rh5Ga3", "space_group": "R-3m", "share_of_atoms": 0.417, "formation_energy_eV_per_atom": -0.695, "structure_is_by_analogy": true}, {"formula": "CaRh2GaGe", "space_group": "I4mm", "share_of_atoms": 0.119, "formation_energy_eV_per_atom": -0.83, "structure_is_from": "OQMD"}, {"formula": "RhGa", "space_group": "Pm-3m", "share_of_atoms": 0.036, "formation_energy_eV_per_atom": -0.727, "structure_is_from": "the Materials Project"}], "energy_above_that_mixture_meV_per_atom": 4}, "structure": {"cell": {"a": 5.653, "c": 3.705}, "sites": [["Ca", "1a", 0, 0, 0], ["Rh", "3k", 0.5009, 0.4991, 0.5], ["Ga", "1c", "1/3", "2/3", 0], ["Ge", "1e", "2/3", "1/3", 0]], "relaxed_in": "r²SCAN", "before_relaxation": {"source": "a calculated one from the Open Quantum Materials Database", "space_group": "P-6m2", "cell": {"a": 5.683, "c": 3.768}, "sites": [["Ca", "1a", 0, 0, 0], ["Rh", "3k", 0.5009, 0.4991, 0.5], ["Ga", "1c", "1/3", "2/3", 0], ["Ge", "1e", "2/3", "1/3", 0]]}}, "notes_on_the_results": {"notes": ["No lower state came from starting with parallel spins."]}, "run_times": {"relaxation_and_ground_state": ["The learned potential PET-MAD, first guess at the structure, which DFT may not use (6 atoms): 11 s on 4 vCPUs (Intel Xeon).", "r²SCAN single point, 5 runs (6 atoms): from 10 s (96 k-points, spin-polarised) to 19 s (1,053 k-points) on 4 vCPUs (AMD EPYC), summing to 74 s.", "r²SCAN relaxation (6 atoms, 490 k-points, 6 steps): 20 s on 4 vCPUs (AMD EPYC).", "r²SCAN relaxation (6 atoms, 1,053 k-points, 4 steps): 9 s on 16 vCPUs (AMD EPYC).", "r²SCAN single point with band energies (6 atoms, 539 k-points, bands at 190 k-points): 28 s on 4 vCPUs (AMD EPYC).", "Together these used 11 vCPU-minutes."]}}